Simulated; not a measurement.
{"formula": "Nb2Rh5Ga", "space_group": "Pbam", "property": "orbital make-up of the electronic states", "method": {"name": "r²SCAN, with Löwdin's projections of the states", "program": "our DFT code", "known_error": "In our tests on 61 crystals, our DFT code and VASP agreed within 0.05 eV on a centre and 1 point on a share nine times in ten, but another choice of orbitals often changes a share by 10 to 60% of itself, and typically moves a centre by 0.1 eV, or by 0.3 for an early metal's d and 0.7 for a metal's p."}, "notes": ["Our DFT code projects the states on free atoms' orbitals, made orthogonal by Löwdin's method, and our own script averages over energy, so counts and shares are approximate.", "A shell's centre is the mean energy of the middle 80% of its filled states, over all its element's atoms, and its marks are the means around their 10% and 90% points. Its count includes its share of the bonds, so a formally empty shell has one too.", "Energies are from the Fermi level, and states are counted down to −12 eV, or −17 for Nb 4d, Ga 4s and Ga 4p. A shell may have gaps between its marks, so its centre is a mean and needn't be a level. Weight in a distant band can pull a mark far out, and the centre too.", "Densities of states are of both spins, and are converged to about 5%, except beside narrow peaks and in dips. Those at the Fermi level are averaged over about 0.1 eV, so beside a steep edge they take in its tail.", "The rest of the states lies in shells that aren't named, such as most elements' outer s, or in no orbital, as between the atoms. Most metals' empty p shells aren't projected on, so their neighbours' counts and shares take in part of that weight."], "structure": {"cell": {"a": 5.454, "b": 10.72, "c": 3.99}, "sites": [["Nb", "4g", 0.1876, 0.1398, 0], ["Rh", "2b", 0, 0, 0.5], ["Rh", "4g", 0.2006, 0.3891, 0], ["Rh", "4h", 0.0605, 0.7453, 0.5], ["Ga", "2d", 0, 0.5, 0.5]], "relaxed_in": "r²SCAN", "starting_structure": "a calculated one from the Alexandria database"}, "values": {"filled_shells": {"Nb 4d": {"electrons_per_atom": 3.9, "centre_eV": -3.81, "lower_mark_eV": -5.8, "upper_mark_eV": -1.4}, "Rh 4d": {"electrons_per_atom": 8.3, "centre_eV": -3.31, "lower_mark_eV": -5.4, "upper_mark_eV": -1.3}, "Ga 4s": {"electrons_per_atom": 1.1, "centre_eV": -7.95, "lower_mark_eV": -9.0, "upper_mark_eV": -3.5}, "Ga 4p": {"electrons_per_atom": 2.3, "centre_eV": -4.02, "lower_mark_eV": -6.1, "upper_mark_eV": -1.4}}, "states_at_the_fermi_level_per_eV_per_atom": 0.18, "mean_states_per_eV_per_atom_in_ranges_from_the_fermi_level": {"−1.5 to 0 eV": 0.57, "−0.3 to 0 eV": 0.25, "0 to 0.3 eV": 0.24, "0 to 1.5 eV": 1.03}, "shares_at_the_fermi_level_percent": {"Rh 4d": 54, "Nb 4d": 32, "Ga 4p": 5, "Ga 4s": 1, "the rest": 8}, "states_at_the_fermi_level_per_eV_per_atom_of_its_element": {"Nb 4d": 0.23, "Rh 4d": 0.16, "Ga 4s": 0.016, "Ga 4p": 0.074}}, "ground_state": {"method": "r²SCAN", "program": "our DFT code", "energy_above_hull_meV_per_atom": 0, "magnetic_order": "none"}, "notes_on_the_results": {"notes": ["Within 1.5 eV of the Fermi level the density of states, per eV and atom and averaged over about 0.1 eV, is highest (1.43) at +0.70 eV. Within 1.5 eV of the Fermi level it is lowest (0.17) at +0.05 eV."]}, "run_times": {"this_property": ["Our DFT code, r²SCAN single point with density of states (16 atoms, 252 k-points, 1,224-point k-mesh for the density of states): 76 s on 16 vCPUs (Intel Xeon)."]}}